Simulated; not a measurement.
{"formula": "Y5Ru2O12", "space_group": "C2/m", "property": "electronic permittivity and Born charges", "method": {"name": "HSE06 perturbation theory, with the ions held, on the structure from r²SCAN, in its magnetic order and averaged over that order's domains", "program": "dft", "known_error": "In our tests of HSE06 on 15 magnetic insulators, beside four in which it gave no value or didn't finish, the electronic permittivity was typically 6% from the measured one, and no crystal's mean error was much over 10%, except in two compounds of Eu, whose values were 20 and 51% too high, but no tested crystal had a moment on a 4d or 5d metal."}, "notes": ["The indices and the reflectance, at normal incidence, hold well below the gap and above the vibrations, and the polarisability is by Clausius and Mossotti's relation. A single permittivity is a mean over directions, and the single index and the reflectance follow from the mean electronic permittivity. The principal indices are listed lowest first, and the birefringence is their spread.", "Tensors have x along a and y in the plane of a and b, and a Born tensor is that of the atom at its site's listed position, with a row for each direction of the field. An element's sites are numbered in the structure's order.", "The structure's stability wasn't tested in HSE06.", "The remaining notes are on the crystal's structure and ground state.", "r²SCAN can choose the wrong magnetic order, or give one to a crystal that really has none."], "caution": "Some of these results are doubtful; see the notes after them.", "values": {"electronic_permittivity": 5.27, "refractive_index": 2.29, "principal_refractive_indices": [1.979, 2.178, 2.672], "birefringence": 0.693, "reflectance_below_the_gap": 0.154, "electronic_polarisability_Å3_per_formula_unit": 34.9, "electronic_permittivity_tensor": [[4.66, 0, 0.24], [0, 7.14, 0], [0.24, 0, 3.99]], "born_charges_e": [{"site": "Y1", "mean": 4.34, "tensor": [[4.66, 0, -0.1], [0, 3.46, 0], [-0.09, 0, 4.89]]}, {"site": "Y2", "mean": 3.68, "tensor": [[3.07, 0, 0.73], [0, 3.99, 0], [0.17, 0, 3.98]]}, {"site": "Y3", "mean": 3.97, "tensor": [[4.73, 0, -0.53], [0, 3.63, 0], [-0.15, 0, 3.56]]}, {"site": "Ru", "mean": 3.95, "tensor": [[5.14, 0, 0.8], [0, 4.06, 0], [0.92, 0, 2.65]]}, {"site": "O1", "mean": -1.03, "tensor": [[-1.06, 0, 0.58], [0, 0.64, 0], [0.56, 0, -2.66]]}, {"site": "O2", "mean": -2.87, "tensor": [[-1.97, 0, 0.02], [0, -5.03, 0], [-0.04, 0, -1.61]]}, {"site": "O3", "mean": -2.51, "tensor": [[-2.42, -0.12, -0.18], [-0.25, -2.68, -0.17], [0.04, -0.08, -2.44]]}, {"site": "O4", "mean": -2.42, "tensor": [[-3.7, 0.15, -0.6], [-0.54, -1.83, -0.14], [-0.75, 0.05, -1.74]]}]}, "structure": {"cell": {"a": 12.305, "b": 5.788, "c": 7.322, "beta": 107.5}, "sites": [["Y", "2a", 0, 0, 0], ["Y", "4i", 0.303, 0, 0.1401], ["Y", "4i", 0.3103, 0, 0.6714], ["Ru", "4h", 0, 0.2357, 0.5], ["O", "4i", -0.0001, 0, 0.3069], ["O", "4i", 0.4994, 0, 0.3182], ["O", "8j", 0.1534, 0.2509, 0.0746], ["O", "8j", 0.1637, 0.2581, 0.5825]], "relaxed_in": "r²SCAN", "starting_structure": "a calculated one from the Open Quantum Materials Database"}, "ground_state": {"method": "r²SCAN", "program": "dft", "energy_above_hull_meV_per_atom": 0, "magnetic_order": "antiferromagnetic"}, "notes_on_the_results": {"notes": ["Where the gap without exact exchange is narrow or closed, as it is here, HSE06's electronic permittivity can be far off.", "The remaining notes are on the crystal's structure and ground state.", "Without a U, the gap in r²SCAN of a compound with moments on an open d shell can be several times too narrow.", "The ground state leaves out spin–orbit coupling, which is strong on Ru, and can change or remove the moments, and with them the order and any gap."]}, "run_times": {"this_property": ["HSE06 single point (38 atoms, 18 k-points, spin-polarised): 95 s on 16 vCPUs (AMD EPYC).", "HSE06 DFPT permittivity and Born charges with their ground state (38 atoms, 18 k-points, spin-polarised): 93 min on 32 vCPUs (AMD EPYC).", "Together these used 50 vCPU-hours."]}}